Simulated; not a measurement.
{"formula": "Mn3TiS6", "space_group": "R3", "property": "band gap", "method": {"name": "HSE06, without phonons or spin–orbit coupling", "program": "dft", "known_error": "In our tests HSE06 and r²SCAN disagreed on which magnets are half-metals, as on Co₂MnSi and Co₂FeSi, and we have no test of one spin's gap against measurement."}, "notes": ["HSE06 exaggerates a metal's splitting of the spins, and can make a half-metal of one that really has no such gap, or no moments.", "The calculation keeps the crystal's symmetry, so it could miss a gap that needs orbitals or charges to order, or atoms to pair.", "The remaining notes are on the crystal's structure and ground state.", "Without a U, r²SCAN can turn an insulating sulfide or selenide with moments into a metal, as r²SCAN did GaV₄S₈ in our tests, though most such metals had no gap in HSE06 either.", "r²SCAN can give a metal moments that are too large, or that the real one lacks, and can choose the wrong order."], "caution": "The crystal's structure or ground state is in some doubt; see the notes after the results.", "values": {"band_gap_eV": 0.0, "gap_of_one_spin_eV": 2.14}, "structure": {"cell": {"a": 6.145, "c": 16.817}, "sites": [["Mn", "3a", 0, 0, 0], ["Mn", "3a", 0, 0, 0.1911], ["Mn", "3a", 0, 0, 0.495], ["Ti", "3a", 0, 0, 0.6857], ["S", "9b", -0.007, 0.3097, 0.0898], ["S", "9b", 0.015, 0.697, 0.5919]], "relaxed_in": "r²SCAN", "starting_structure": "a calculated one from the Alexandria database"}, "ground_state": {"method": "r²SCAN", "program": "dft", "energy_above_hull_meV_per_atom": 61, "band_gap_eV": 0.0, "magnetic_order": "ferromagnetic", "kind_of_order_is_decided_in_this_method": false}, "notes_on_the_results": {"notes": ["The bands touch, cross or nearly do, so any gap is under 0.05 eV.", "The band edges aren't followed once the gap has closed, so how far the bands overlap or have crossed is unknown.", "It is a half-metal in HSE06: the minority spin has a gap of 2.14 eV, with the Fermi level about 0.8 eV above the gap's lower edge.", "In r²SCAN it is a half-metal too.", "The remaining notes are on the crystal's structure and ground state.", "The magnetic order is undecided, since the lowest states are too close to rank with confidence.", "The Mn and Ti ions lie on a symmetry axis and, by a rough count from the net moment, may have their d level partly filled, and no run started from a Jahn–Teller distortion that alternates from ion to ion. So r²SCAN could have missed a gap that needs such a distortion, or an order of the orbitals or charges."]}, "run_times": {"this_property": ["HSE06 single point with band energies (10 atoms, 98 k-points, bands at 13 k-points, spin-polarised): 1.8 min on 16 vCPUs (AMD EPYC).", "PBEsol+U single point, 6 runs (10 atoms, 16 k-points, spin-polarised): 6 to 12 s each on 4 vCPUs (AMD EPYC), summing to 61 s.", "PBEsol+U search for the lowest filling of the orbitals (10 atoms, 16 k-points, spin-polarised, light settings): 8 s on 4 vCPUs (AMD EPYC).", "HSE06 single point with band energies (10 atoms, 98 k-points, bands at 13 k-points, spin-polarised): 7.2 min on 16 vCPUs (AMD EPYC).", "Together these used 2.5 vCPU-hours."]}}